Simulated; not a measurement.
{"formula": "RhZnAl4", "space_group": "I4_1/amd", "property": "Bader charges", "method": {"name": "r²SCAN, with Bader's analysis of the density", "program": "our DFT code", "known_error": "In our tests on over 100 crystals, our DFT code's and VASP's mean charges of an element differed by 0.01 e in the median, and by about 0.3 e at most, in perchlorates, where our DFT code's match a calculation with all the electrons."}, "notes": ["A Bader charge is not an oxidation state: in a salt it's usually smaller, and in an alloy it also counts how the atoms share the space.", "Our own script averages the atoms' charges, and gives any maximum of the density on a bond between two like atoms of a non-metal or metalloid to those atoms.", "Electrons between the atoms, as in an electride, count as an atom's unless the density has a maximum there."], "structure": {"origin_choice": 2, "cell": {"a": 5.895, "c": 11.711}, "sites": [["Rh", "4a", 0, 0.75, 0.125], ["Zn", "4b", 0, 0.25, 0.375], ["Al", "16f", 0.2384, 0, 0]], "relaxed_in": "r²SCAN", "starting_structure": "a calculated one from the Alexandria database"}, "values": {"mean_charges_e": {"Rh": -4.05, "Zn": -2.19, "Al": 1.56}, "mean_basin_volumes_Å3": {"Rh": 36.2, "Zn": 27.1, "Al": 9.6}}, "ground_state": {"method": "r²SCAN", "program": "our DFT code", "energy_above_hull_meV_per_atom": 65, "magnetic_order": "none"}, "run_times": {"this_property": ["Our DFT code, r²SCAN single point with Bader charges (12 atoms, 432 k-points): 39 s on 4 vCPUs (Intel Xeon)."]}}